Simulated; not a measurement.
{"title": "Selective deposition: a molecule's loss from a full layer of SiMe₃(NMe₂) [(dimethylamino)trimethylsilane] on bare Cu(100), by heat", "notation": "A star marks what is bound to the surface. Where an atom or a bond is called the face's, it may be the layer's.", "scope": "Only a few sorts of loss were searched, and “the by-product” is whatever leaves the layer. The molecule's going back as it came isn't among them. What a scission leaves on the metal wasn't followed further.", "series": [{"series": "Selective deposition: a molecule's loss from a layer of SiMe₃(NMe₂) [(dimethylamino)trimethylsilane] on each surface, by heat", "what_changes": "the surface"}, {"series": "Selective deposition: a molecule's loss from a layer of each inhibitor on bare Cu(100), by heat", "what_changes": "the inhibitor"}], "method": {"slab": "The slab was cut from the bulk crystal, with 4 atomic layers. The lowest 2 are held at the bulk's places. It carries a layer of SiC₅H₁₄N from SiMe₃(NMe₂), held by C–Cu and N–Cu bonds (SiMe₃(NMe₂) → SiC₅H₁₄N* + ½ H₂), with 2 in the cell, or 2.0 per nm². Learned potentials proposed that packing, and it's full by our own criterion. For each sort of loss up to three molecules were tried, from the half that the potential finds better held (or the nearest pairs, for a disulfide), and the easiest is given. A weaker one may go sooner, and the last ones later. For this record DFT relaxed all but the 32 held atoms of the slab's 106 (Cu₆₄Si₂C₁₀H₂₈N₂), in a periodic cell of 10.07 by 10.07 Å at 90° (1.01 nm²) that is 27.5 Å high.", "dft": "Plane-wave PAW DFT, with a cutoff of 510 eV (around which the plane waves fade out), a 2×2 mesh of k-points shifted from Γ by 0.5 and 0.5 of a step, Gaussian smearing of 0.2 eV and a dipole correction. Structures were converged on r²SCAN+rVV10's own forces, to 0.03 eV/Å unless a doubt says otherwise, by our optimiser, in which a learned potential only chooses the next point. Each energy is then a single point with a search for lower electronic states, magnetic ones included. The values in optB88-vdW, rev-vdW-DF2 and RPBE are such single points on r²SCAN+rVV10's structures, and not those methods' own minima or saddles. RPBE has no dispersion term, so can put a state that dispersion binds, as it does a large adsorbed molecule, far too high.", "search_for_reactions": "The sorts of reaction were chosen by rule, from the molecule's groups and the face's sites. Each was searched with the potential PET-MAD (PET-MAD-S 1.6, learned from r²SCAN without spin), with D3(BJ) added, from many conformers at a few sites of each kind, by climbing from half-made bonds and by driving them. DFT followed the likeliest paths of the likeliest sorts, going by their tops and by how firmly their products are held. A product is its own path's, and a lower one may lie at another site. A saddle has a negative curvature in DFT, and was followed down on both sides. No barrier was searched for between the layer and a path's own start. A lower path, or another reaction altogether, may exist.", "warnings": "The optimiser's points go through the program's interface for dynamics, which can warn of a trajectory's energy whenever the search jumps to an unrelated structure. A real change of electronic state at a given structure shows against its single point, and is then listed as a doubt.", "states": "All of these are r²SCAN+rVV10's, unless a key names another method. An atom's number is its place in the cell, and a bonded neighbour is any atom within about 1.3 times the sum of the covalent radii, which at a saddle can be a mere contact. Energies count from the surface before the step, with any arriving gas far away. An imaginary wavenumber is from DFT's curvature along a direction that the optimiser's model gave, so its size is a lower limit. The dipole is the whole cell's, and is positive where its positive end is on top. Positions are those of the molecule and the atoms that hold it, with the vacuum along +z."}, "known_errors": ["This method's transition states missed our check against measurements: r²SCAN+rVV10 put 18 of 19, mostly of small molecules on silicon and metals, lower against the gas than experiments do, and was off by 0.38 eV on average (76% of their mean size, or 3.7 decades in a rate at 250 °C), and rev-vdW-DF2 by 0.30 eV (59%). A second check judged r²SCAN+rVV10's mean errors by pass marks that we fixed beforehand. Its measurements are mostly of small molecules, and its desorptions mostly of weakly bound ones, near 200 K. The 55 free-energy barriers to desorption from metals were 22% off, mostly too high, which passes, but is no better than guessing one value for all (rev-vdW-DF2 was 30% off, mostly too low, and misses). Without Au and Ag r²SCAN+rVV10's error is 32%, which would miss. The 31 on bare oxides and graphite were 18% off, which passes (rev-vdW-DF2 was 29% off, and misses). The 20 prefactors of desorption were 1.5 decades off, mostly too high, which only just passes, but is no better than guessing one value for all. The 16 free-energy barriers to a first reaction on metals were 26% off, mostly too low, which misses (rev-vdW-DF2 was 26% off, mostly too low, and misses). The 14 free-energy barriers to a layer's decomposition on metals were 51% off, mostly too high, which misses, and is no better than guessing one value for all (rev-vdW-DF2 was 50% off, and misses). The worst was four times too high, in a perfect layer that left its fragments no free site, and 3 more layers gave no value. The 10 chances that a precursor reacts at a collision were 4.2 decades off, too high in 8, which misses, and is no better than guessing one value for all (rev-vdW-DF2 was 4.0 decades off, too high in 8, and misses). About half of those references are our estimates from the dose that saturates a face, whereas the calculation is for its best site. The 12 chances that H₂ or CH₄ reacts at a collision with a metal were 1.6 decades off, too high in 12, which passes (rev-vdW-DF2 was 1.0 decades off, too high in 10, and passes). The 43 full layers' densities were 27% off, which misses. On metals the outcome was right for 42 of 43 molecules that react on heating, and 18 of 27 that leave whole, which misses. Another 5 of its slowest cases hadn't ended. No rate was checked for a precursor of Mo, Ru or Hf, on a native oxide, or for any precursor on a layer.", "Outside the rates, energies are electronic ones, extrapolated to no smearing, with no zero-point, thermal or entropy terms and no spin–orbit coupling. They hold for this slab and coverage, and the slab's size wasn't varied for this case.", "The layer is one small, perfect patch, and its neighbours' rearranging adds noise to every energy. A molecule beside a gap, a step or an earlier loss may go much sooner. One that has made further bonds to the face or to its neighbours, which this layer leaves out, may go much later.", "These are calculated steps on ideal slabs, and no forecast of whether or where a film grows, even where the methods agree. A rule that we built on such steps called 22 of 50 published cases of selective deposition rightly (44%), where always saying “no selectivity” gets 25."], "doubts": ["Only the scission of one of each molecule's Si–C bonds was searched. Its other bonds may part far sooner.", "Some of these results are doubtful; see the notes after them."], "reactions": [{"sort": "Si–C scission", "equation": "C₅H₁₄NSi* → CH₂* + C₄H₁₂NSi*", "reacting_bonds": {"where_the_path's_search_began": "with the Si brought to a Cu atom bonded to one C and eight Cu, for the first molecule that was tried", "bonds_to_break": ["Si86–C87"], "pairs_that_the_search_drew_together": ["Si86–Cu53"], "bonds_free_to_break_or_stay": ["N99–Cu58"]}, "outcome": "One saddle was found on the path.", "doubts": ["Some of these results are doubtful; see the notes after them."], "values": [{"quantity": "energy of the highest saddle, from the surface before it", "eV": {"r²SCAN+rVV10": 0.97, "optB88-vdW": 1.08, "rev-vdW-DF2": 0.99, "RPBE": 1.18}, "agreement": "The slab's 3 methods with dispersion agree on the sign, and span 0.11 eV, or 11% of r²SCAN+rVV10's value. RPBE, without dispersion, has the same sign as r²SCAN+rVV10."}, {"quantity": "reaction energy with all the products on the surface, from the surface before it", "eV": {"r²SCAN+rVV10": 0.93, "optB88-vdW": 1.11, "rev-vdW-DF2": 1.0, "RPBE": 1.21}, "agreement": "The slab's 3 methods with dispersion agree on the sign, and span 0.18 eV, or 19% of r²SCAN+rVV10's value. RPBE, without dispersion, has the same sign as r²SCAN+rVV10."}], "states": [{"state": "the path's start", "is": "a minimum", "energy_eV": 0.09, "lengths_Å": {"Si86–C87": 1.84, "Si86–Cu53": 3.87, "N99–Cu58": 2.17}, "other_bonds_since_the_reactants": "Cu53–C87 parted"}, {"state": "the saddle", "is": "a saddle", "energy_eV": 0.97, "lengths_Å": {"Si86–C87": 2.54, "Si86–Cu53": 3.54, "N99–Cu58": 2.11}, "imaginary_wavenumber_per_cm": 66, "bonded_neighbours_Å": {"Cu53": "8 Cu at 2.41 to 2.60", "Cu58": "N99 2.11, 8 Cu at 2.51 to 2.63", "Si86": "N99 1.84, C94 1.89, C90 1.89, Cu57 2.33", "C87": "H88 1.10, H89 1.10, Cu60 1.96, Cu57 1.99", "N99": "C98 1.46, C100 1.46, Si86 1.84, Cu58 2.11"}, "bader_charges_e": {"Cu53": 0.02, "Cu58": 0.17, "Si86": 2.37, "C87": -0.57, "N99": -1.43}, "work_function_eV": 3.21, "dipole_e_Å": 0.79, "other_bonds_since_the_reactants": "Cu57–Si86 and Cu60–C87 formed, and Cu53–C87 parted"}, {"state": "the path's end", "is": "a minimum", "energy_eV": 0.93, "lengths_Å": {"Si86–C87": 2.93, "Si86–Cu53": 3.57, "N99–Cu58": 2.16}, "bonded_neighbours_Å": {"Cu53": "8 Cu at 2.42 to 2.61", "Cu58": "N99 2.16, 8 Cu at 2.52 to 2.62", "Si86": "N99 1.81, C94 1.89, C90 1.89, Cu57 2.34", "C87": "H88 1.10, H89 1.12, Cu60 1.97, Cu57 2.03, Cu56 2.15", "N99": "C100 1.46, C98 1.46, Si86 1.81, Cu58 2.16"}, "bader_charges_e": {"Cu53": 0.09, "Cu58": 0.14, "Si86": 2.27, "C87": -0.62, "N99": -1.45}, "work_function_eV": 3.23, "dipole_e_Å": 0.77, "other_bonds_since_the_reactants": "Cu56–C87, Cu57–Si86 and Cu60–C87 formed"}], "positions_Å": {"the saddle": "Cu53 7.47 5.10 11.26; Cu57 10.05 4.99 11.54; Cu58 10.10 7.51 11.49; Cu60 10.07 2.46 11.32; Si86 9.93 5.87 13.69; C87 9.32 3.59 12.74; H88 9.84 3.17 13.62; H89 8.27 3.73 13.05; C90 11.27 5.22 14.84; C94 8.32 5.81 14.66; C98 9.31 8.61 14.14; N99 10.29 7.67 13.58; C100 11.62 8.09 14.00", "the path's end": "Cu53 7.48 5.07 11.29; Cu56 7.60 2.47 11.36; Cu57 10.02 5.03 11.55; Cu58 10.13 7.55 11.50; Cu60 10.06 2.49 11.30; Si86 9.98 6.14 13.60; C87 9.00 3.59 12.55; H88 9.43 3.25 13.50; H89 7.97 3.90 12.86; C90 11.25 5.30 14.72; C94 8.35 6.05 14.56; C98 9.48 8.87 14.18; N99 10.41 7.90 13.61; C100 11.78 8.24 14.00"}, "notes_on_the_results": {"doubts": ["Its top has no imaginary vibration among the atoms that were moved, so it's very flat, or needs more of the face to move."]}}], "rates": {"about": "Rates are by transition-state theory, from each named method's energies on r²SCAN+rVV10's structures, with a value for each temperature. The spread is the range of the methods' logarithms. rev-vdW-DF2 and optB88-vdW are close kin, so their agreement shows little. Gases are ideal, with their translation, rigid rotation, symmetry number and spin. Estimated vibrations come from a rule of ours, which turns a gas's rigid motions into soft vibrations and is fitted to calculated ones, so their prefactors are only typical ones. On 919 calculated states, most of them outside that fit, it misses the free energy's thermal part by 12% on average (about 13-fold in a rate at 280 °C), and by far more with bulky ligands, so it's shifted to match a like calculated state where there is one. “At once” marks a constant over kT/h, about 10¹³ s⁻¹, where this theory fails and no spread is given. A reaction's rate is how fast an unreacted site is converted for good, if that were its only reaction. A product can fall back until its by-product leaves, or until a further step uses it up, which is assumed to take a second. Only the time that a site spends unreacted is counted, so a rate can exceed that step's. Tunnelling, other conformers and a weakly bound molecule's free gliding are left out, so the spread isn't the whole error. These are single steps on an ideal face, and not rates of growth.", "celsius": [150, 250, 350, 450], "reactions": [{"equation": "C₅H₁₄NSi* → CH₂* + C₄H₁₂NSi*", "note": "By r²SCAN+rVV10 at 150 °C its product mostly falls back, so its rate rests on the assumed further step, and would be higher if that is quicker, as when its parts move apart on the metal or one of them desorbs.", "vibrations": "estimated", "over_its_transition_state": {"log10_prefactor_per_second_at_250_C": 13.5, "arrhenius_activation_energy_eV_at_250_C": {"r²SCAN+rVV10": 1.02, "rev-vdW-DF2": 1.04, "optB88-vdW": 1.12}, "log10_rate_constant_per_second": {"r²SCAN+rVV10": [1.4, 3.7, 5.3, 6.4], "rev-vdW-DF2": [1.1, 3.5, 5.1, 6.3], "optB88-vdW": [0.1, 2.7, 4.4, 5.7], "spread": [1.3, 1.0, 0.9, 0.7]}}, "log10_reverse_rate_constant_per_second": {"r²SCAN+rVV10": [12.5, 12.7, 12.8, 12.9], "rev-vdW-DF2": ["at once", "at once", "at once", "at once"], "optB88-vdW": ["at once", "at once", "at once", "at once"]}, "log10_rate_of_first_reaching_its_product_per_site_per_second": {"r²SCAN+rVV10": [1.4, 3.7, 5.3, 6.4], "rev-vdW-DF2": [1.0, 3.4, 5.0, 6.2], "optB88-vdW": [-0.3, 2.3, 4.1, 5.4], "spread": [1.7, 1.4, 1.2, 1.0]}, "log10_rate_per_site_per_second": {"r²SCAN+rVV10": [-11.1, -9.0, -7.5, -6.5], "rev-vdW-DF2": [-12.0, -9.7, -8.1, -7.0], "optB88-vdW": [-13.2, -10.7, -9.0, -7.7], "spread": [2.1, 1.7, 1.5, 1.2]}}]}, "notes_on_the_results": {"doubts": ["In C₅H₁₄NSi* → CH₂* + C₄H₁₂NSi* nothing was followed to the gas. Its products lie where the path ended, which may be far above their lowest places. So the molecule may decompose nearly as fast as it crosses that top."]}, "run_times": ["r²SCAN+rVV10 relaxation, with the learned potential PET-MAD choosing the steps (106 atoms): 341 s on 16 vCPUs (Intel Xeon).", "r²SCAN+rVV10 single point, with a search for lower electronic states, 4 runs (106 atoms): 873 to 1,787 s each on 16 vCPUs (Intel Xeon).", "search for the step's paths with the learned potential PET-MAD and D3(BJ) (106 atoms): 1,702 s on 32 vCPUs (Intel Xeon).", "r²SCAN+rVV10 search for saddles and their ends in the DFT code, with the learned potential PET-MAD choosing the steps (106 atoms): 1,036 s on 16 vCPUs (Intel Xeon).", "rev-vdW-DF2 single point, with a search for lower electronic states (106 atoms): 696 s on 16 vCPUs (Intel Xeon).", "optB88-vdW single point, with a search for lower electronic states (106 atoms): 374 s on 16 vCPUs (Intel Xeon).", "RPBE single point, with a search for lower electronic states (106 atoms): 702 s on 16 vCPUs (Intel Xeon).", "rev-vdW-DF2 single points on 2 structures in the DFT code, with a search for lower electronic states (106 atoms): 1,062 s on 16 vCPUs (Intel Xeon).", "optB88-vdW single points on 2 structures in the DFT code, with a search for lower electronic states (106 atoms): 1,470 s on 16 vCPUs (Intel Xeon).", "RPBE single points on 2 structures in the DFT code, with a search for lower electronic states (106 atoms): 1,333 s on 16 vCPUs (Intel Xeon).", "r²SCAN+rVV10 force constants by finite differences in the DFT code, 2 runs (106 atoms): 1,642 to 1,864 s each on 16 vCPUs (Intel Xeon)."]}